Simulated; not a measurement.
{"material": "amorphous Zn₀.₉Y₀.₁O₁.₀₅ on 4H-SiC", "family": "amorphous insulators on GaN and silicon carbide", "design": {"channel": "4H-SiC", "host": "Zn", "guest": "Y", "share": 0.1, "nitrogen": 0}, "what": "one periodic stack of amorphous Zn₀.₉Y₀.₁O₁.₀₅ and 4H-SiC(0001), with two interfaces", "formula": "Y6Zn55C120H24O76Si120", "method": "Quenched from the melt with the learned potential PET-MAD, and partly relaxed in r²SCAN with the channel's inner planes held. The barriers use this stack's line-up, HSE06 edges for the channel, and dielectric-dependent PBE0 edges for the vibrating glass. The channel is two mirrored halves, whose backs are capped with hydrogen and face each other across a gap.", "check_against_measurements": {"summary": "Barriers for holes were compared with 18 photoemission values from three groups, mostly of simple oxides on GaN. A change of insulator within one group's values was 0.63 eV off, against 1.03 eV for predicting no change, but among the metal oxides alone it was hardly better than predicting no change. Barriers for electrons failed the same check (1.6 eV off, no better than no change), and oxynitrides, the interface's own dipole and the other properties are unchecked.", "properties": {"barrier for holes": {"bar": "missed, with an error in a change of 0.63 eV, where 0.5 was allowed and predicting no change gives 1.03", "least_change_taken_as_resolved": "0.65 eV"}}, "failed": {"barrier for electrons": "an error in a change of 1.63 eV, against a bar of 0.50 and 1.60 for predicting no change"}}, "known_limit": "Against 12 measured cases on GaN and SiC, ten of this method's conduction edges were within about 0.8 eV, as often high as low. MgO's was about 3 eV too low, and that of an oxide of Al and Ti 1.5 eV too high. So a change in the barrier for electrons between insulators was no better than predicting none.", "caveats": ["By our own rule, a cell is partly crystallised if its cations' strongest Bragg peak is over half a perfect crystal's. Glassy ones have 0.15 to 0.4 of it, and some lie between.", "The hybrid's gaps of these glasses can miss those of real films by about 2 eV either way. Silica's is 9.9 eV against a measured 8.9 (Afanas'ev and Stesmans, 2000), and MgO's barriers on GaN are 2.3 eV for holes and 0.1 for electrons, against a measured 1.2 and 2.8 (Supardan and colleagues, 2019)."], "quench_ps": 14.1, "partly_crystallised": false, "strongest_bragg_peak_of_the_cations": 0.334, "barriers_ev": {"electrons": -1.424, "holes": 1.499}, "r2scan_gap_at_one_k_point_ev": 1.615, "largest_force_left_ev_angstrom": 0.347, "structure_from_learned_potential": {"lattice_angstrom": [[9.228, 5.328, 0.0], [-9.228, 5.328, 0.0], [0.0, 0.0, 46.602]], "sites_fractional": [["Si", 0.9978, 0.5038, 0.5889], ["Si", 0.1669, 0.8375, 0.5885], ["Si", 0.9992, 0.0035, 0.5888], ["Si", 0.1626, 0.3366, 0.5873], ["Si", 0.3329, 0.6721, 0.5883], ["Si", 0.33, 0.1703, 0.5872], ["Si", 0.4988, 0.5021, 0.5883], ["Si", 0.6655, 0.838, 0.5891], ["Si", 0.4997, 0.0028, 0.5876], ["Si", 0.6626, 0.3354, 0.5897], ["Si", 0.8323, 0.6692, 0.5878], ["Si", 0.8326, 0.1695, 0.589], ["C", 0.1657, 0.67, 0.5748], ["C", 0.3328, 0.0033, 0.5747], ["C", 0.164, 0.1697, 0.5743], ["C", 0.3325, 0.5036, 0.5751], ["C", 0.4995, 0.8365, 0.5746], ["C", 0.4987, 0.3361, 0.5745], ["C", 0.6651, 0.6698, 0.5752], ["C", 0.8326, 0.0026, 0.575], ["C", 0.6661, 0.1705, 0.5754], ["C", 0.8299, 0.5006, 0.5753], ["C", 0.9999, 0.8365, 0.575], ["C", 0.9971, 0.3367, 0.5747], ["Si", 0.1665, 0.6672, 0.5343], ["Si", 0.3332, 0.0003, 0.5341], ["Si", 0.1658, 0.167, 0.534], ["Si", 0.3333, 0.5007, 0.5342], ["Si", 0.5, 0.8338, 0.5341], ["Si", 0.5001, 0.334, 0.5341], ["Si", 0.6663, 0.6673, 0.5344], ["Si", 0.8331, 0.0003, 0.5345], ["Si", 0.6667, 0.1676, 0.5345], ["Si", 0.8325, 0.4996, 0.5345], ["Si", 0.0, 0.8339, 0.5343], ["Si", 0.9992, 0.3338, 0.5342], ["C", 0.1667, 0.5, 0.5206], ["C", 0.3333, 0.8333, 0.5206], ["C", 0.1667, 1.0, 0.5206], ["C", 0.3333, 0.3333, 0.5206], ["C", 0.5, 0.6667, 0.5206], ["C", 0.5, 0.1667, 0.5206], ["C", 0.6667, 0.5, 0.5206], ["C", 0.8333, 0.8333, 0.5206], ["C", 0.6667, 1.0, 0.5206], ["C", 0.8333, 0.3333, 0.5206], ["C", 0.0, 0.6667, 0.5206], ["C", 0.0, 0.1667, 0.5206], ["Si", 0.1667, 0.5, 0.48], ["Si", 0.3333, 0.8333, 0.48], ["Si", 0.1667, 1.0, 0.48], ["Si", 0.3333, 0.3333, 0.48], ["Si", 0.5, 0.6667, 0.48], ["Si", 0.5, 0.1667, 0.48], ["Si", 0.6667, 0.5, 0.48], ["Si", 0.8333, 0.8333, 0.48], ["Si", 0.6667, 1.0, 0.48], ["Si", 0.8333, 0.3333, 0.48], ["Si", 0.0, 0.6667, 0.48], ["Si", 0.0, 0.1667, 0.48], ["C", 0.1667, 0.6667, 0.4665], ["C", 0.3333, 0.0, 0.4665], ["C", 0.1667, 0.1667, 0.4665], ["C", 0.3333, 0.5, 0.4665], ["C", 0.5, 0.8333, 0.4665], ["C", 0.5, 0.3333, 0.4665], ["C", 0.6667, 0.6667, 0.4665], ["C", 0.8333, 0.0, 0.4665], ["C", 0.6667, 0.1667, 0.4665], ["C", 0.8333, 0.5, 0.4665], ["C", 0.0, 0.8333, 0.4665], ["C", 0.0, 0.3333, 0.4665], ["Si", 0.1667, 0.6667, 0.426], ["Si", 0.3333, 0.0, 0.426], ["Si", 0.1667, 0.1667, 0.426], ["Si", 0.3333, 0.5, 0.426], ["Si", 0.5, 0.8333, 0.426], ["Si", 0.5, 0.3333, 0.426], ["Si", 0.6667, 0.6667, 0.426], ["Si", 0.8333, 0.0, 0.426], ["Si", 0.6667, 0.1667, 0.426], ["Si", 0.8333, 0.5, 0.426], ["Si", 0.0, 0.8333, 0.426], ["Si", 0.0, 0.3333, 0.426], ["C", 1.0, 0.5, 0.4126], ["C", 0.1667, 0.8333, 0.4126], ["C", 0.0, 0.0, 0.4126], ["C", 0.1667, 0.3333, 0.4126], ["C", 0.3333, 0.6667, 0.4126], ["C", 0.3333, 0.1667, 0.4126], ["C", 0.5, 0.5, 0.4126], ["C", 0.6667, 0.8333, 0.4126], ["C", 0.5, 1.0, 0.4126], ["C", 0.6667, 0.3333, 0.4126], ["C", 0.8333, 0.6667, 0.4126], ["C", 0.8333, 0.1667, 0.4126], ["Si", 1.0, 0.5, 0.3719], ["Si", 0.1667, 0.8333, 0.3719], ["Si", 0.0, 0.0, 0.3719], ["Si", 0.1667, 0.3333, 0.3719], ["Si", 0.3333, 0.6667, 0.3719], ["Si", 0.3333, 0.1667, 0.3719], ["Si", 0.5, 0.5, 0.3719], ["Si", 0.6667, 0.8333, 0.3719], ["Si", 0.5, 1.0, 0.3719], ["Si", 0.6667, 0.3333, 0.3719], ["Si", 0.8333, 0.6667, 0.3719], ["Si", 0.8333, 0.1667, 0.3719], ["C", 0.1667, 0.6667, 0.3584], ["C", 0.3333, 0.0, 0.3584], ["C", 0.1667, 0.1667, 0.3584], ["C", 0.3333, 0.5, 0.3584], ["C", 0.5, 0.8333, 0.3584], ["C", 0.5, 0.3333, 0.3584], ["C", 0.6667, 0.6667, 0.3584], ["C", 0.8333, 0.0, 0.3584], ["C", 0.6667, 0.1667, 0.3584], ["C", 0.8333, 0.5, 0.3584], ["C", 0.0, 0.8333, 0.3584], ["C", 0.0, 0.3333, 0.3584], ["H", 0.1667, 0.6667, 0.3354], ["H", 0.3333, 0.0, 0.3354], ["H", 0.1667, 0.1667, 0.3354], ["H", 0.3333, 0.5, 0.3354], ["H", 0.5, 0.8333, 0.3354], ["H", 0.5, 0.3333, 0.3354], ["H", 0.6667, 0.6667, 0.3354], ["H", 0.8333, 0.0, 0.3354], ["H", 0.6667, 0.1667, 0.3354], ["H", 0.8333, 0.5, 0.3354], ["H", 0.0, 0.8333, 0.3354], ["H", 0.0, 0.3333, 0.3354], ["Si", 0.0053, 0.5035, 0.9995], ["Si", 0.1668, 0.8338, 0.9995], ["Si", 0.0018, 0.001, 0.999], ["Si", 0.1666, 0.3348, 0.0001], ["Si", 0.3373, 0.6704, 0.0002], ["Si", 0.3317, 0.1689, 0.9982], ["Si", 0.5013, 0.5002, 0.9993], ["Si", 0.6684, 0.8349, 0.0011], ["Si", 0.501, 0.0024, 0.0002], ["Si", 0.6676, 0.3338, 0.9992], ["Si", 0.8345, 0.6689, 0.9992], ["Si", 0.836, 0.1701, 0.9995], ["C", 0.1694, 0.6692, 0.0135], ["C", 0.3337, 0.0025, 0.0125], ["C", 0.167, 0.1679, 0.013], ["C", 0.3348, 0.5016, 0.0131], ["C", 0.502, 0.8367, 0.0137], ["C", 0.5001, 0.3329, 0.0126], ["C", 0.6676, 0.6671, 0.0135], ["C", 0.8361, 0.003, 0.013], ["C", 0.6679, 0.1678, 0.0133], ["C", 0.8353, 0.5016, 0.0123], ["C", 0.0008, 0.8344, 0.0131], ["C", 0.0007, 0.3353, 0.0136], ["Si", 0.1669, 0.667, 0.0539], ["Si", 0.3334, 0.0007, 0.0536], ["Si", 0.1668, 0.1667, 0.0537], ["Si", 0.3336, 0.5002, 0.0538], ["Si", 0.5001, 0.834, 0.0542], ["Si", 0.4998, 0.333, 0.0535], ["Si", 0.6668, 0.6665, 0.0539], ["Si", 0.8342, 0.0009, 0.0538], ["Si", 0.6669, 0.1668, 0.0539], ["Si", 0.8336, 0.5003, 0.0534], ["Si", 0.0, 0.8335, 0.0537], ["Si", 0.9999, 0.3336, 0.0539], ["C", 0.1667, 0.5, 0.0674], ["C", 0.3333, 0.8333, 0.0674], ["C", 0.1667, 1.0, 0.0674], ["C", 0.3333, 0.3333, 0.0674], ["C", 0.5, 0.6667, 0.0674], ["C", 0.5, 0.1667, 0.0674], ["C", 0.6667, 0.5, 0.0674], ["C", 0.8333, 0.8333, 0.0674], ["C", 0.6667, 1.0, 0.0674], ["C", 0.8333, 0.3333, 0.0674], ["C", 0.0, 0.6667, 0.0674], ["C", 0.0, 0.1667, 0.0674], ["Si", 0.1667, 0.5, 0.1081], ["Si", 0.3333, 0.8333, 0.1081], ["Si", 0.1667, 1.0, 0.1081], ["Si", 0.3333, 0.3333, 0.1081], ["Si", 0.5, 0.6667, 0.1081], ["Si", 0.5, 0.1667, 0.1081], ["Si", 0.6667, 0.5, 0.1081], ["Si", 0.8333, 0.8333, 0.1081], ["Si", 0.6667, 1.0, 0.1081], ["Si", 0.8333, 0.3333, 0.1081], ["Si", 0.0, 0.6667, 0.1081], ["Si", 0.0, 0.1667, 0.1081], ["C", 0.1667, 0.6667, 0.1216], ["C", 0.3333, 0.0, 0.1216], ["C", 0.1667, 0.1667, 0.1216], ["C", 0.3333, 0.5, 0.1216], ["C", 0.5, 0.8333, 0.1216], ["C", 0.5, 0.3333, 0.1216], ["C", 0.6667, 0.6667, 0.1216], ["C", 0.8333, 0.0, 0.1216], ["C", 0.6667, 0.1667, 0.1216], ["C", 0.8333, 0.5, 0.1216], ["C", 0.0, 0.8333, 0.1216], ["C", 0.0, 0.3333, 0.1216], ["Si", 0.1667, 0.6667, 0.1621], ["Si", 0.3333, 0.0, 0.1621], ["Si", 0.1667, 0.1667, 0.1621], ["Si", 0.3333, 0.5, 0.1621], ["Si", 0.5, 0.8333, 0.1621], ["Si", 0.5, 0.3333, 0.1621], ["Si", 0.6667, 0.6667, 0.1621], ["Si", 0.8333, 0.0, 0.1621], ["Si", 0.6667, 0.1667, 0.1621], ["Si", 0.8333, 0.5, 0.1621], ["Si", 0.0, 0.8333, 0.1621], ["Si", 0.0, 0.3333, 0.1621], ["C", 1.0, 0.5, 0.1755], ["C", 0.1667, 0.8333, 0.1755], ["C", 0.0, 0.0, 0.1755], ["C", 0.1667, 0.3333, 0.1755], ["C", 0.3333, 0.6667, 0.1755], ["C", 0.3333, 0.1667, 0.1755], ["C", 0.5, 0.5, 0.1755], ["C", 0.6667, 0.8333, 0.1755], ["C", 0.5, 1.0, 0.1755], ["C", 0.6667, 0.3333, 0.1755], ["C", 0.8333, 0.6667, 0.1755], ["C", 0.8333, 0.1667, 0.1755], ["Si", 1.0, 0.5, 0.2161], ["Si", 0.1667, 0.8333, 0.2161], ["Si", 0.0, 0.0, 0.2161], ["Si", 0.1667, 0.3333, 0.2161], ["Si", 0.3333, 0.6667, 0.2161], ["Si", 0.3333, 0.1667, 0.2161], ["Si", 0.5, 0.5, 0.2161], ["Si", 0.6667, 0.8333, 0.2161], ["Si", 0.5, 1.0, 0.2161], ["Si", 0.6667, 0.3333, 0.2161], ["Si", 0.8333, 0.6667, 0.2161], ["Si", 0.8333, 0.1667, 0.2161], ["C", 0.1667, 0.6667, 0.2296], ["C", 0.3333, 0.0, 0.2296], ["C", 0.1667, 0.1667, 0.2296], ["C", 0.3333, 0.5, 0.2296], ["C", 0.5, 0.8333, 0.2296], ["C", 0.5, 0.3333, 0.2296], ["C", 0.6667, 0.6667, 0.2296], ["C", 0.8333, 0.0, 0.2296], ["C", 0.6667, 0.1667, 0.2296], ["C", 0.8333, 0.5, 0.2296], ["C", 0.0, 0.8333, 0.2296], ["C", 0.0, 0.3333, 0.2296], ["H", 0.1667, 0.6667, 0.2526], ["H", 0.3333, 0.0, 0.2526], ["H", 0.1667, 0.1667, 0.2526], ["H", 0.3333, 0.5, 0.2526], ["H", 0.5, 0.8333, 0.2526], ["H", 0.5, 0.3333, 0.2526], ["H", 0.6667, 0.6667, 0.2526], ["H", 0.8333, 0.0, 0.2526], ["H", 0.6667, 0.1667, 0.2526], ["H", 0.8333, 0.5, 0.2526], ["H", 0.0, 0.8333, 0.2526], ["H", 0.0, 0.3333, 0.2526], ["O", 0.6696, 0.8217, 0.7987], ["O", 0.9467, 0.641, 0.7338], ["O", 0.9856, 0.8205, 0.6719], ["O", 0.4877, 0.8291, 0.6791], ["Zn", 0.8565, 0.3068, 0.7893], ["O", 0.2846, 0.6669, 0.8007], ["Zn", 0.1544, 0.9963, 0.6555], ["O", 0.0164, 0.5029, 0.9643], ["O", 0.5452, 0.2914, 0.9101], ["Zn", 0.662, 0.8224, 0.7002], ["Zn", 0.14, 0.0741, 0.7563], ["Zn", 0.1214, 0.8141, 0.7429], ["O", 0.9527, 0.0005, 0.7734], ["O", 0.6467, 0.3332, 0.6254], ["Zn", 0.845, 0.3559, 0.9459], ["Zn", 0.3234, 0.3924, 0.7858], ["Zn", 0.8797, 0.1645, 0.9044], ["Zn", 0.214, 0.4871, 0.8238], ["Zn", 0.0728, 0.505, 0.8841], ["O", 0.3356, 0.6798, 0.6238], ["O", 0.8145, 0.8552, 0.862], ["O", 0.1686, 0.9088, 0.7827], ["Y", 0.6928, 0.9282, 0.8396], ["O", 0.8322, 0.9938, 0.6742], ["O", 0.6944, 0.9988, 0.9068], ["Zn", 0.6781, 0.522, 0.6477], ["O", 0.9981, 0.8147, 0.902], ["Zn", 0.9347, 0.5845, 0.8359], ["O", 0.4058, 0.5591, 0.7601], ["O", 0.6636, 0.6783, 0.6717], ["Zn", 0.318, 0.8215, 0.943], ["O", 0.1624, 0.5128, 0.726], ["Zn", 0.478, 0.1644, 0.6424], ["Zn", 0.9758, 0.1358, 0.8054], ["O", 0.5066, 0.1014, 0.7484], ["O", 0.8352, 0.6792, 0.9638], ["O", 0.1907, 0.1919, 0.6702], ["Zn", 0.1687, 0.805, 0.8915], ["O", 0.8336, 0.6695, 0.6229], ["O", 0.0097, 0.0011, 0.9637], ["O", 0.0019, 0.0075, 0.624], ["Zn", 0.7252, 0.3547, 0.8855], ["Zn", 0.7548, 0.879, 0.7607], ["O", 0.3079, 0.4002, 0.9126], ["O", 0.7826, 0.5016, 0.6821], ["Zn", 0.5213, 0.9705, 0.8888], ["O", 0.1564, 0.3398, 0.6226], ["O", 0.3521, 0.9441, 0.9087], ["O", 0.1344, 0.6409, 0.6749], ["O", 0.8963, 0.3583, 0.9041], ["Y", 0.4007, 0.6067, 0.8883], ["Zn", 0.8278, 0.587, 0.7667], ["Zn", 0.3223, 0.3468, 0.6443], ["Zn", 0.6297, 0.1877, 0.8268], ["O", 0.7936, 0.1334, 0.8143], ["Zn", 0.8432, 0.6995, 0.7011], ["O", 0.667, 0.3247, 0.964], ["Zn", 0.4787, 0.6788, 0.7964], ["Zn", 0.1863, 0.3707, 0.697], ["O", 0.0015, 0.5138, 0.6237], ["O", 0.1647, 0.832, 0.9643], ["O", 0.668, 0.8363, 0.9661], ["O", 0.6217, 0.462, 0.7719], ["Zn", 0.9987, 0.1731, 0.6481], ["Zn", 0.4862, 0.161, 0.9434], ["Zn", 0.3288, 0.8407, 0.6485], ["Zn", 0.3146, 0.796, 0.834], ["Y", 0.6332, 0.4922, 0.8214], ["O", 0.6057, 0.6262, 0.9071], ["O", 0.7689, 0.5294, 0.864], ["O", 0.5007, 0.0047, 0.6232], ["Y", 0.6714, 0.044, 0.6579], ["O", 0.7384, 0.9906, 0.729], ["O", 0.5111, 0.5074, 0.9646], ["O", 0.104, 0.3419, 0.7932], ["O", 0.4269, 0.9876, 0.8151], ["O", 0.4974, 0.4993, 0.6241], ["Y", 0.281, 0.0918, 0.8197], ["O", 0.7945, 0.3967, 0.8156], ["O", 0.3583, 0.0222, 0.6713], ["O", 0.1629, 0.3343, 0.965], ["O", 0.1221, 0.6814, 0.8558], ["O", 0.0508, 0.0371, 0.8284], ["O", 0.1721, 0.8435, 0.6239], ["Zn", 0.974, 0.8712, 0.802], ["Zn", 0.6129, 0.3324, 0.6967], ["Zn", 0.6737, 0.9959, 0.9469], ["O", 0.5002, 0.0014, 0.964], ["O", 0.4946, 0.2697, 0.8327], ["O", 0.6668, 0.19, 0.6925], ["Zn", 0.7893, 0.6961, 0.8859], ["Zn", 0.9247, 0.1104, 0.7081], ["Zn", 0.0056, 0.8347, 0.9435], ["O", 0.987, 0.2972, 0.6817], ["Zn", 0.4988, 0.6724, 0.6498], ["O", 0.8324, 0.1741, 0.9639], ["O", 0.6162, 0.1545, 0.8679], ["Zn", 0.8341, 0.8406, 0.648], ["O", 0.3249, 0.1744, 0.6223], ["O", 0.6617, 0.8423, 0.6242], ["O", 0.7194, 0.7235, 0.7312], ["O", 0.3274, 0.1733, 0.9626], ["Zn", 0.2069, 0.2743, 0.8802], ["O", 0.3414, 0.6775, 0.9651], ["O", 0.8702, 0.3166, 0.748], ["Zn", 0.5494, 0.5399, 0.7382], ["Zn", 0.3877, 0.9963, 0.7121], ["Zn", 0.482, 0.4144, 0.9275], ["O", 0.833, 0.1671, 0.6239], ["Zn", 0.4428, 0.1829, 0.876], ["O", 0.8677, 0.6699, 0.8052], ["Zn", 0.018, 0.9821, 0.8736], ["O", 0.4256, 0.507, 0.8214], ["O", 0.3201, 0.5133, 0.6713], ["O", 0.1893, 0.4373, 0.8629], ["Zn", 0.4934, 0.2681, 0.7579], ["Zn", 0.0685, 0.339, 0.7521], ["O", 0.4699, 0.3455, 0.718], ["O", 0.2465, 0.1203, 0.868], ["Zn", 0.6927, 0.1414, 0.7334], ["O", 0.3123, 0.2147, 0.7788], ["Y", 0.9511, 0.4635, 0.7033], ["Zn", 0.1473, 0.1766, 0.9415], ["Zn", 0.1933, 0.5041, 0.9444], ["Zn", 0.2766, 0.1887, 0.706], ["Zn", 0.0053, 0.6787, 0.6474], ["Zn", 0.6703, 0.6825, 0.9459], ["O", 0.0397, 0.1348, 0.9036], ["O", 0.4707, 0.805, 0.8598], ["O", 0.1128, 0.2164, 0.7281], ["O", 0.2093, 0.0058, 0.7243], ["O", 0.2295, 0.6343, 0.9108], ["Zn", 0.373, 0.9427, 0.7746], ["Zn", 0.3054, 0.6817, 0.6988], ["Zn", 0.16, 0.5105, 0.6455], ["Zn", 0.2719, 0.6379, 0.7583], ["O", 0.3128, 0.8131, 0.7371]]}, "structure_after_r2scan": {"lattice_angstrom": [[9.228, 5.328, 0.0], [-9.228, 5.328, 0.0], [0.0, 0.0, 46.602]], "sites_fractional": [["Si", 0.9967, 0.4988, 0.5887], ["Si", 0.1662, 0.8332, 0.5889], ["Si", 0.9962, 0.9984, 0.588], ["Si", 0.1612, 0.3311, 0.5871], ["Si", 0.3307, 0.6644, 0.588], ["Si", 0.328, 0.1645, 0.5863], ["Si", 0.4967, 0.4955, 0.588], ["Si", 0.662, 0.8319, 0.5891], ["Si", 0.4977, 0.9977, 0.5874], ["Si", 0.6628, 0.3326, 0.5886], ["Si", 0.8305, 0.6637, 0.5881], ["Si", 0.828, 0.1642, 0.589], ["C", 0.1647, 0.6662, 0.5752], ["C", 0.331, 0.9982, 0.5745], ["C", 0.1618, 0.1648, 0.5741], ["C", 0.3308, 0.498, 0.5749], ["C", 0.4969, 0.8312, 0.5747], ["C", 0.4969, 0.3311, 0.5741], ["C", 0.6636, 0.665, 0.5754], ["C", 0.8296, 0.998, 0.5751], ["C", 0.6636, 0.166, 0.5751], ["C", 0.8302, 0.4978, 0.5749], ["C", 0.9987, 0.8321, 0.5755], ["C", 0.9952, 0.3315, 0.5749], ["Si", 0.1664, 0.6668, 0.5344], ["Si", 0.3328, 0.9992, 0.5339], ["Si", 0.1655, 0.1663, 0.5337], ["Si", 0.333, 0.4997, 0.5341], ["Si", 0.4996, 0.8329, 0.5341], ["Si", 0.4998, 0.3331, 0.5339], ["Si", 0.6661, 0.6664, 0.5344], ["Si", 0.8325, 0.9995, 0.5344], ["Si", 0.6663, 0.1668, 0.5343], ["Si", 0.8326, 0.4992, 0.5343], ["Si", 1.0, 0.833, 0.5344], ["Si", 0.9987, 0.3328, 0.5343], ["C", 0.1667, 0.5, 0.5206], ["C", 0.3333, 0.8333, 0.5206], ["C", 0.1667, 1.0, 0.5206], ["C", 0.3333, 0.3333, 0.5206], ["C", 0.5, 0.6667, 0.5206], ["C", 0.5, 0.1667, 0.5206], ["C", 0.6667, 0.5, 0.5206], ["C", 0.8333, 0.8333, 0.5206], ["C", 0.6667, 1.0, 0.5206], ["C", 0.8333, 0.3333, 0.5206], ["C", 0.0, 0.6667, 0.5206], ["C", 0.0, 0.1667, 0.5206], ["Si", 0.1667, 0.5, 0.48], ["Si", 0.3333, 0.8333, 0.48], ["Si", 0.1667, 1.0, 0.48], ["Si", 0.3333, 0.3333, 0.48], ["Si", 0.5, 0.6667, 0.48], ["Si", 0.5, 0.1667, 0.48], ["Si", 0.6667, 0.5, 0.48], ["Si", 0.8333, 0.8333, 0.48], ["Si", 0.6667, 1.0, 0.48], ["Si", 0.8333, 0.3333, 0.48], ["Si", 0.0, 0.6667, 0.48], ["Si", 0.0, 0.1667, 0.48], ["C", 0.1667, 0.6667, 0.4665], ["C", 0.3333, 0.0, 0.4665], ["C", 0.1667, 0.1667, 0.4665], ["C", 0.3333, 0.5, 0.4665], ["C", 0.5, 0.8333, 0.4665], ["C", 0.5, 0.3333, 0.4665], ["C", 0.6667, 0.6667, 0.4665], ["C", 0.8333, 0.0, 0.4665], ["C", 0.6667, 0.1667, 0.4665], ["C", 0.8333, 0.5, 0.4665], ["C", 0.0, 0.8333, 0.4665], ["C", 0.0, 0.3333, 0.4665], ["Si", 0.1667, 0.6667, 0.426], ["Si", 0.3333, 0.0, 0.426], ["Si", 0.1667, 0.1667, 0.426], ["Si", 0.3333, 0.5, 0.426], ["Si", 0.5, 0.8333, 0.426], ["Si", 0.5, 0.3333, 0.426], ["Si", 0.6667, 0.6667, 0.426], ["Si", 0.8333, 0.0, 0.426], ["Si", 0.6667, 0.1667, 0.426], ["Si", 0.8333, 0.5, 0.426], ["Si", 0.0, 0.8333, 0.426], ["Si", 0.0, 0.3333, 0.426], ["C", 1.0, 0.5, 0.4126], ["C", 0.1667, 0.8333, 0.4126], ["C", 0.0, 0.0, 0.4126], ["C", 0.1667, 0.3333, 0.4126], ["C", 0.3333, 0.6667, 0.4126], ["C", 0.3333, 0.1667, 0.4126], ["C", 0.5, 0.5, 0.4126], ["C", 0.6667, 0.8333, 0.4126], ["C", 0.5, 1.0, 0.4126], ["C", 0.6667, 0.3333, 0.4126], ["C", 0.8333, 0.6667, 0.4126], ["C", 0.8333, 0.1667, 0.4126], ["Si", 1.0, 0.5, 0.3719], ["Si", 0.1667, 0.8333, 0.3719], ["Si", 0.0, 0.0, 0.3719], ["Si", 0.1667, 0.3333, 0.3719], ["Si", 0.3333, 0.6667, 0.3719], ["Si", 0.3333, 0.1667, 0.3719], ["Si", 0.5, 0.5, 0.3719], ["Si", 0.6667, 0.8333, 0.3719], ["Si", 0.5, 1.0, 0.3719], ["Si", 0.6667, 0.3333, 0.3719], ["Si", 0.8333, 0.6667, 0.3719], ["Si", 0.8333, 0.1667, 0.3719], ["C", 0.1667, 0.6667, 0.3584], ["C", 0.3333, 0.0, 0.3584], ["C", 0.1667, 0.1667, 0.3584], ["C", 0.3333, 0.5, 0.3584], ["C", 0.5, 0.8333, 0.3584], ["C", 0.5, 0.3333, 0.3584], ["C", 0.6667, 0.6667, 0.3584], ["C", 0.8333, 0.0, 0.3584], ["C", 0.6667, 0.1667, 0.3584], ["C", 0.8333, 0.5, 0.3584], ["C", 0.0, 0.8333, 0.3584], ["C", 0.0, 0.3333, 0.3584], ["H", 0.1667, 0.6667, 0.3354], ["H", 0.3333, 0.0, 0.3354], ["H", 0.1667, 0.1667, 0.3354], ["H", 0.3333, 0.5, 0.3354], ["H", 0.5, 0.8333, 0.3354], ["H", 0.5, 0.3333, 0.3354], ["H", 0.6667, 0.6667, 0.3354], ["H", 0.8333, 0.0, 0.3354], ["H", 0.6667, 0.1667, 0.3354], ["H", 0.8333, 0.5, 0.3354], ["H", 0.0, 0.8333, 0.3354], ["H", 0.0, 0.3333, 0.3354], ["Si", 0.0021, 0.5017, 0.0], ["Si", 0.1668, 0.8329, 0.9996], ["Si", 0.0036, 0.0009, 0.9982], ["Si", 0.1664, 0.3331, 0.0], ["Si", 0.3368, 0.6686, 0.0004], ["Si", 0.3336, 0.1675, 0.9993], ["Si", 0.5009, 0.4979, 0.9995], ["Si", 0.668, 0.8315, 0.0013], ["Si", 0.5019, 0.9999, 0.0014], ["Si", 0.6706, 0.3354, 0.0003], ["Si", 0.8349, 0.6685, 0.9992], ["Si", 0.8355, 0.1677, 0.0], ["C", 0.1687, 0.6677, 0.0134], ["C", 0.3342, 0.0004, 0.0129], ["C", 0.1676, 0.167, 0.0129], ["C", 0.3347, 0.5002, 0.013], ["C", 0.5021, 0.8342, 0.014], ["C", 0.5015, 0.3323, 0.0131], ["C", 0.6673, 0.6649, 0.0136], ["C", 0.8365, 0.0008, 0.0127], ["C", 0.6684, 0.1671, 0.0137], ["C", 0.8358, 0.5024, 0.013], ["C", 0.0014, 0.8344, 0.0128], ["C", 0.0006, 0.3342, 0.0135], ["Si", 0.1667, 0.6667, 0.0539], ["Si", 0.3333, 0.0001, 0.0538], ["Si", 0.1666, 0.1665, 0.0536], ["Si", 0.3335, 0.4999, 0.0537], ["Si", 0.5001, 0.8333, 0.0543], ["Si", 0.5001, 0.333, 0.0537], ["Si", 0.6668, 0.666, 0.0539], ["Si", 0.8345, 0.0004, 0.0536], ["Si", 0.6669, 0.1667, 0.0541], ["Si", 0.8337, 0.5006, 0.0538], ["Si", 0.0001, 0.8335, 0.0536], ["Si", 0.9999, 0.3334, 0.0539], ["C", 0.1667, 0.5, 0.0674], ["C", 0.3333, 0.8333, 0.0674], ["C", 0.1667, 1.0, 0.0674], ["C", 0.3333, 0.3333, 0.0674], ["C", 0.5, 0.6667, 0.0674], ["C", 0.5, 0.1667, 0.0674], ["C", 0.6667, 0.5, 0.0674], ["C", 0.8333, 0.8333, 0.0674], ["C", 0.6667, 1.0, 0.0674], ["C", 0.8333, 0.3333, 0.0674], ["C", 0.0, 0.6667, 0.0674], ["C", 0.0, 0.1667, 0.0674], ["Si", 0.1667, 0.5, 0.1081], ["Si", 0.3333, 0.8333, 0.1081], ["Si", 0.1667, 1.0, 0.1081], ["Si", 0.3333, 0.3333, 0.1081], ["Si", 0.5, 0.6667, 0.1081], ["Si", 0.5, 0.1667, 0.1081], ["Si", 0.6667, 0.5, 0.1081], ["Si", 0.8333, 0.8333, 0.1081], ["Si", 0.6667, 1.0, 0.1081], ["Si", 0.8333, 0.3333, 0.1081], ["Si", 0.0, 0.6667, 0.1081], ["Si", 0.0, 0.1667, 0.1081], ["C", 0.1667, 0.6667, 0.1216], ["C", 0.3333, 0.0, 0.1216], ["C", 0.1667, 0.1667, 0.1216], ["C", 0.3333, 0.5, 0.1216], ["C", 0.5, 0.8333, 0.1216], ["C", 0.5, 0.3333, 0.1216], ["C", 0.6667, 0.6667, 0.1216], ["C", 0.8333, 0.0, 0.1216], ["C", 0.6667, 0.1667, 0.1216], ["C", 0.8333, 0.5, 0.1216], ["C", 0.0, 0.8333, 0.1216], ["C", 0.0, 0.3333, 0.1216], ["Si", 0.1667, 0.6667, 0.1621], ["Si", 0.3333, 0.0, 0.1621], ["Si", 0.1667, 0.1667, 0.1621], ["Si", 0.3333, 0.5, 0.1621], ["Si", 0.5, 0.8333, 0.1621], ["Si", 0.5, 0.3333, 0.1621], ["Si", 0.6667, 0.6667, 0.1621], ["Si", 0.8333, 0.0, 0.1621], ["Si", 0.6667, 0.1667, 0.1621], ["Si", 0.8333, 0.5, 0.1621], ["Si", 0.0, 0.8333, 0.1621], ["Si", 0.0, 0.3333, 0.1621], ["C", 1.0, 0.5, 0.1755], ["C", 0.1667, 0.8333, 0.1755], ["C", 0.0, 0.0, 0.1755], ["C", 0.1667, 0.3333, 0.1755], ["C", 0.3333, 0.6667, 0.1755], ["C", 0.3333, 0.1667, 0.1755], ["C", 0.5, 0.5, 0.1755], ["C", 0.6667, 0.8333, 0.1755], ["C", 0.5, 1.0, 0.1755], ["C", 0.6667, 0.3333, 0.1755], ["C", 0.8333, 0.6667, 0.1755], ["C", 0.8333, 0.1667, 0.1755], ["Si", 1.0, 0.5, 0.2161], ["Si", 0.1667, 0.8333, 0.2161], ["Si", 0.0, 0.0, 0.2161], ["Si", 0.1667, 0.3333, 0.2161], ["Si", 0.3333, 0.6667, 0.2161], ["Si", 0.3333, 0.1667, 0.2161], ["Si", 0.5, 0.5, 0.2161], ["Si", 0.6667, 0.8333, 0.2161], ["Si", 0.5, 1.0, 0.2161], ["Si", 0.6667, 0.3333, 0.2161], ["Si", 0.8333, 0.6667, 0.2161], ["Si", 0.8333, 0.1667, 0.2161], ["C", 0.1667, 0.6667, 0.2296], ["C", 0.3333, 0.0, 0.2296], ["C", 0.1667, 0.1667, 0.2296], ["C", 0.3333, 0.5, 0.2296], ["C", 0.5, 0.8333, 0.2296], ["C", 0.5, 0.3333, 0.2296], ["C", 0.6667, 0.6667, 0.2296], ["C", 0.8333, 0.0, 0.2296], ["C", 0.6667, 0.1667, 0.2296], ["C", 0.8333, 0.5, 0.2296], ["C", 0.0, 0.8333, 0.2296], ["C", 0.0, 0.3333, 0.2296], ["H", 0.1667, 0.6667, 0.2526], ["H", 0.3333, 0.0, 0.2526], ["H", 0.1667, 0.1667, 0.2526], ["H", 0.3333, 0.5, 0.2526], ["H", 0.5, 0.8333, 0.2526], ["H", 0.5, 0.3333, 0.2526], ["H", 0.6667, 0.6667, 0.2526], ["H", 0.8333, 0.0, 0.2526], ["H", 0.6667, 0.1667, 0.2526], ["H", 0.8333, 0.5, 0.2526], ["H", 0.0, 0.8333, 0.2526], ["H", 0.0, 0.3333, 0.2526], ["O", 0.6639, 0.7605, 0.7955], ["O", 0.9618, 0.6016, 0.7334], ["O", 0.9788, 0.8027, 0.6717], ["O", 0.448, 0.8319, 0.6794], ["Zn", 0.8836, 0.2598, 0.7955], ["O", 0.2848, 0.5968, 0.8006], ["Zn", 0.1311, 0.9802, 0.6513], ["O", 0.005, 0.5002, 0.9646], ["O", 0.5478, 0.2572, 0.9119], ["Zn", 0.6825, 0.7898, 0.7013], ["Zn", 0.1421, 0.0261, 0.7504], ["Zn", 0.1424, 0.7672, 0.7443], ["O", 0.9661, 0.935, 0.7726], ["O", 0.6515, 0.3323, 0.6241], ["Zn", 0.8457, 0.342, 0.9447], ["Zn", 0.3213, 0.3225, 0.7833], ["Zn", 0.8755, 0.1197, 0.9016], ["Zn", 0.2215, 0.4196, 0.8236], ["Zn", 0.064, 0.4457, 0.8824], ["O", 0.3309, 0.6617, 0.6237], ["O", 0.8002, 0.8041, 0.8605], ["O", 0.1896, 0.8409, 0.7843], ["Y", 0.6708, 0.8586, 0.8359], ["O", 0.8188, 0.9721, 0.6727], ["O", 0.6905, 0.9603, 0.9086], ["Zn", 0.6802, 0.5067, 0.6487], ["O", 0.9952, 0.7774, 0.9017], ["Zn", 0.9358, 0.5373, 0.8378], ["O", 0.4025, 0.4915, 0.7582], ["O", 0.6485, 0.6594, 0.6702], ["Zn", 0.3266, 0.8296, 0.9452], ["O", 0.1544, 0.4569, 0.7263], ["Zn", 0.481, 0.1649, 0.6394], ["Zn", 0.9808, 0.0623, 0.8061], ["O", 0.5166, 0.0461, 0.7489], ["O", 0.8356, 0.6783, 0.9639], ["O", 0.2086, 0.17, 0.6713], ["Zn", 0.1524, 0.7395, 0.8936], ["O", 0.8316, 0.661, 0.6233], ["O", 0.017, 0.0032, 0.9627], ["O", 0.9945, 0.9992, 0.6237], ["Zn", 0.7118, 0.3052, 0.8841], ["Zn", 0.7681, 0.8274, 0.7599], ["O", 0.3055, 0.336, 0.9131], ["O", 0.7777, 0.4729, 0.6822], ["Zn", 0.5206, 0.912, 0.8874], ["O", 0.1556, 0.3274, 0.6226], ["O", 0.3457, 0.8975, 0.9058], ["O", 0.116, 0.6033, 0.6764], ["O", 0.887, 0.3146, 0.9034], ["Y", 0.3852, 0.5528, 0.892], ["Zn", 0.8423, 0.523, 0.7659], ["Zn", 0.3187, 0.3288, 0.6441], ["Zn", 0.6405, 0.1337, 0.8284], ["O", 0.8032, 0.0718, 0.8165], ["Zn", 0.8678, 0.6685, 0.7031], ["O", 0.6769, 0.332, 0.9649], ["Zn", 0.4782, 0.6071, 0.794], ["Zn", 0.1998, 0.3306, 0.6978], ["O", 0.0006, 0.5044, 0.6236], ["O", 0.1665, 0.8326, 0.9642], ["O", 0.6644, 0.8273, 0.9663], ["O", 0.6374, 0.411, 0.7704], ["Zn", 0.9833, 0.1598, 0.645], ["Zn", 0.5028, 0.1647, 0.9488], ["Zn", 0.3307, 0.8229, 0.6455], ["Zn", 0.3075, 0.7258, 0.8336], ["Y", 0.6398, 0.4341, 0.8195], ["O", 0.6013, 0.5909, 0.9084], ["O", 0.7591, 0.484, 0.8639], ["O", 0.4953, 0.9966, 0.6231], ["Y", 0.6597, 0.0325, 0.6598], ["O", 0.7485, 0.9469, 0.7296], ["O", 0.5078, 0.4988, 0.9646], ["O", 0.1007, 0.2722, 0.7939], ["O", 0.4444, 0.9145, 0.8162], ["O", 0.4926, 0.4854, 0.6237], ["Y", 0.2981, 0.0316, 0.819], ["O", 0.8169, 0.3417, 0.8225], ["O", 0.4516, 0.0937, 0.6774], ["O", 0.1608, 0.3317, 0.9648], ["O", 0.1215, 0.6324, 0.8561], ["O", 0.0605, 0.9653, 0.8284], ["O", 0.1743, 0.8392, 0.6253], ["Zn", 0.9963, 0.8085, 0.8], ["Zn", 0.6152, 0.2832, 0.6956], ["Zn", 0.6787, 0.9917, 0.9477], ["O", 0.5038, 0.9969, 0.9649], ["O", 0.5151, 0.2084, 0.8175], ["O", 0.7315, 0.1888, 0.6977], ["Zn", 0.7797, 0.651, 0.8856], ["Zn", 0.9297, 0.0765, 0.7052], ["Zn", 0.0048, 0.8303, 0.9426], ["O", 0.0108, 0.2779, 0.6787], ["Zn", 0.4896, 0.6486, 0.6476], ["O", 0.8309, 0.169, 0.9645], ["O", 0.5949, 0.1034, 0.8689], ["Zn", 0.8208, 0.8194, 0.6473], ["O", 0.3188, 0.1609, 0.6215], ["O", 0.6534, 0.8312, 0.6243], ["O", 0.7267, 0.6756, 0.73], ["O", 0.3342, 0.1696, 0.9637], ["Zn", 0.2131, 0.2232, 0.8783], ["O", 0.339, 0.6753, 0.965], ["O", 0.8768, 0.2793, 0.754], ["Zn", 0.5618, 0.4883, 0.7381], ["Zn", 0.4081, 0.9425, 0.7121], ["Zn", 0.4949, 0.392, 0.9295], ["O", 0.819, 0.1566, 0.6241], ["Zn", 0.4161, 0.0969, 0.8875], ["O", 0.8748, 0.6081, 0.8041], ["Zn", 0.0061, 0.9305, 0.8711], ["O", 0.4262, 0.4363, 0.8188], ["O", 0.321, 0.496, 0.6724], ["O", 0.1945, 0.3902, 0.8633], ["Zn", 0.498, 0.2111, 0.7601], ["Zn", 0.064, 0.2841, 0.7525], ["O", 0.4773, 0.2959, 0.7205], ["O", 0.2727, 0.0923, 0.8643], ["Zn", 0.7116, 0.1045, 0.7374], ["O", 0.302, 0.1423, 0.7769], ["Y", 0.9425, 0.4133, 0.7035], ["Zn", 0.1653, 0.1801, 0.941], ["Zn", 0.1757, 0.502, 0.9477], ["Zn", 0.3093, 0.1346, 0.7013], ["Zn", 0.0029, 0.658, 0.6488], ["Zn", 0.6669, 0.6745, 0.9459], ["O", 0.0332, 0.0902, 0.8984], ["O", 0.4611, 0.7401, 0.8618], ["O", 0.1051, 0.1652, 0.7273], ["O", 0.2235, 0.9499, 0.7215], ["O", 0.2094, 0.5848, 0.9099], ["Zn", 0.3967, 0.8844, 0.7755], ["Zn", 0.2919, 0.6404, 0.6985], ["Zn", 0.1478, 0.4833, 0.6471], ["Zn", 0.2701, 0.5737, 0.7583], ["O", 0.3264, 0.7545, 0.7381]]}, "definitions": "The barrier for holes is the channel's valence edge less the insulator's, and that for electrons is the insulator's conduction edge less the channel's. By our own rule, the glass's valence edge passes over one filled level for every 20 anions, which in oxides usually puts it 0.2 to 0.7 eV under the highest, and with nitrogen can put it further. Its conduction edge passes over up to as many empty levels that are spread over fewer than ten atoms.", "run_times": ["r²SCAN and HSE06 on the channel's crystal (8 atoms): 8 s on 16 vCPUs (Intel Xeon).", "melt, quench and vibrations of the glass with PET-MAD, 6 runs (131 atoms): 2,338 to 2,551 s each on 4 vCPUs (AMD EPYC).", "r²SCAN relaxation of the glass in the DFT code, 6 runs (131 atoms): 335 to 768 s each on 16 vCPUs (Intel Xeon).", "levels of the glass in the DFT code, once with HSE06 and twice with dielectric-dependent PBE0, 6 runs (131 atoms): 613 to 1,417 s each on 16 vCPUs (AMD EPYC, Intel Xeon).", "melt and quench of the insulator on the channel with PET-MAD, 10 runs (305 atoms): 718 to 2,008 s each on 16 vCPUs (AMD EPYC, Intel Xeon).", "r²SCAN relaxation of the stack in the DFT code, 10 runs (401 atoms): 384 to 842 s each on 16 vCPUs (Intel Xeon)."]}